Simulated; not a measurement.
{"formula": "Zr2Cu3Zn", "space_group": "P6_3/mmc", "property": "magnetic ground state among collinear orders", "method": {"name": "r²SCAN", "program": "dft", "known_error": "On metals with no moment on V to Ni or in an f shell in our tests, it told rightly whether a magnet has a net moment or is an antiferromagnet in 4 of 7, gave moments to 7 of 18 that have no magnetic order, and made weak magnets' moments several times too large. Its competing phases and elements may have used any of our builds. Put on one zero, their energies agreed within 0.13 meV per atom in nine of ten, but about one magnetic run in fifty ended in another state."}, "notes": ["The moments are spins alone, and a site's is that within a sphere whose radius is about 0.4 of its atom's shortest bond.", "The polarisation is averaged over about 0.1 eV.", "r²SCAN can give a metal moments that are too large, or that the real one lacks, and can choose the wrong order."], "caution": "Some of these results are doubtful; see the notes after them.", "values": {"magnetic_order": "ferromagnetic", "kind_of_order_is_decided_in_this_method": true, "net_moment_μB_per_formula_unit": 2.05, "magnetisation_T": 0.26, "site_moments_μB": {"Zr": 0.58, "Cu": 0.06}, "spin_polarisation_at_fermi_level_percent": 28, "list_of_orders": [{"order": "parallel spins", "energy_meV_per_magnetic_atom": 0}, {"order": "spins opposed in none of the Zr–Zr pairs at 3.10 Å, all at 3.16 Å and none at 5.98 Å", "energy_meV_per_magnetic_atom": 16.8}, {"order": "spins opposed in 1/3 of the Zr–Zr pairs at 3.10 Å, none at 3.16 Å and 2/3 at 5.98 Å", "energy_meV_per_magnetic_atom": 21}, {"order": "spins opposed in 1/3 of the Zr–Zr pairs at 3.10 Å, none at 3.16 Å and all at 5.98 Å", "energy_meV_per_magnetic_atom": 22}, {"order": "spins opposed in all of the Zr–Zr pairs at 3.10 Å, none at 3.16 Å and all at 5.98 Å (0.2 μB on Zr)", "energy_meV_per_magnetic_atom": 46}]}, "structure": {"cell": {"a": 5.122, "c": 8.145}, "sites": [["Zr", "4f", "1/3", "2/3", 0.0562], ["Cu", "6h", 0.831, 0.662, 0.25], ["Zn", "2a", 0, 0, 0]], "relaxed_in": "r²SCAN", "starting_structure": "a calculated one from the Alexandria database"}, "ground_state": {"method": "r²SCAN", "program": "dft", "energy_above_hull_meV_per_atom": 55}, "notes_on_the_results": {"notes": ["By their coarse meshes of k-points, the list's energies can be several meV off.", "This is the lowest state found from 11 collinear starts. The list's distances and energies, per Zr, are from rougher runs with fewer k-points, on the structure relaxed from parallel spins. With the two compared states relaxed and with the full k-points, the best other state lies 11.9 meV per Zr higher. The list leaves out further states, from +30 up."]}}